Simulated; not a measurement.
{"formula": "Mo2MnB2", "space_group": "P4/mbm", "property": "surface energy and work function", "of": {"face": "(1 1 0)", "terminations": ["Mo, with 2 Mn at 0.59 Å beneath it as cut", "B, with Mo2B2 at 0.92 Å beneath it as cut"]}, "method": {"name": "r²SCAN on a slab", "program": "dft", "known_error": "In our r²SCAN tests on four faces of Fe and Ni, work functions were 0.25 to 1.0 eV too low, and Fe's mean surface energy matched measurement; other magnets' are untested."}, "notes": ["Those differ slightly, which adds to the error of any difference between the runs, and can by itself fail a check.", "The slab was started in the crystal's magnetic order, and no other was tried at the face.", "The surface stress is rough: in our test on one face of a metal, it went from 0.8 to 1.9 N/m with the mesh and the thickness.", "The moments are sizes, for each element's outermost atoms, however deep those lie. Each is within a sphere whose radius is about 0.4 of its atom's shortest bond, so a change in that bond at the face changes the value by that alone.", "The slab's two sides differ, so its energy and stress are their means, and any pair of numbers is in the order of the terminations.", "The slab is bare and stoichiometric. A learned potential (PET-OMat) chose its cut and starting positions, from which r²SCAN relaxed it, with its middle held. A reconstruction may have been missed, and no other thickness was tried.", "The remaining notes are on the crystal's structure and ground state.", "r²SCAN can give a metal moments that are too large, or that the real one lacks, and can choose the wrong order."], "caution": "The crystal's structure or ground state is in some doubt; see the notes after the results.", "structure": {"cell": {"a": 5.81, "c": 3.158}, "sites": [["Mo", "4g", 0.1775, 0.6775, 0], ["Mn", "2b", 0, 0, 0.5], ["B", "4h", 0.3878, 0.8878, 0.5]], "relaxed_in": "r²SCAN", "starting_structure": "a calculated one from the Materials Project", "slab": {"atoms": 40, "thickness_A": 16.4, "surface_cell": {"a": 3.16, "b": 8.23, "gamma": 90.0}}}, "values": {"mean_surface_energy_J_per_m2": 3.37, "work_function_eV": [4.6, 4.91], "mean_tensile_surface_stress_averaged_over_directions_N_per_m": 2.9, "outer_atoms_move_out_from_slab_middle_A": [{"Mo": -0.14}, {"B": -0.22}], "moment_within_spheres_of_topmost_atoms_μB": [{"Mn": 3.51}, {"Mn": 2.62}], "their_moment_within_spheres_in_the_crystal_μB": [{"Mn": 2.75}, {"Mn": 2.75}]}, "ground_state": {"method": "r²SCAN", "program": "dft", "energy_above_hull_meV_per_atom": 0, "magnetic_order": "antiferromagnetic"}, "notes_on_the_results": {"notes": ["The cut breaks 23.1 Mo–B (2.34 Å), 19.2 Mo–Mo (2.92 to 3.03 Å), 15.4 Mn–B (2.34 to 2.35 Å) and 15.4 Mo–Mn (2.66 Å) bonds per nm², for the two new faces together.", "Another cut of this face gives 3.43 J/m², as the mean of its two sides.", "The remaining notes are on the crystal's structure and ground state.", "Learned potentials relaxed some other structures of this formula and put them higher, and DFT didn't calculate them, so one may still be lower.", "In its magnetic order, a distortion strains the crystal by up to 0.2%, which is averaged out in the structure that is given."]}, "run_times": {"this_property": ["The learned potential PET-OMat, first guess at the structure, which DFT may not use (20 atoms): 11 s on 4 vCPUs (AMD EPYC).", "The learned potential PET-OMat, screening and relaxations of candidate slabs, 4 runs: from 62 s (at most 96 atoms, 1 face) to 3.0 min (at most 96 atoms, 6 faces) on 16 vCPUs, summing to 8.1 min.", "r²SCAN relaxation in a fixed cell, 5 runs (spin-polarised, cell with vacuum): from 95 s (40 atoms, 60 k-points, 5 steps) to 5.6 min (100 atoms, 16 k-points, 6 steps) on 16 vCPUs (AMD EPYC), summing to 16 min.", "r²SCAN single point, 8 runs (spin-polarised): from 44 s (20 atoms, 1,008 k-points) to 3.5 min (80 atoms, 63 k-points, cell with vacuum) on 16 vCPUs (AMD EPYC), summing to 17 min.", "r²SCAN single point (40 atoms, 90 k-points, spin-polarised, cell with vacuum): 6.7 min on 16 vCPUs (AMD EPYC).", "Together these used 13 vCPU-hours.", "These runs were for 5 cuts of its faces together."]}}